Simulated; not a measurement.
{"formula": "RbIrF6", "space_group": "R-3m", "property": "relaxed structure and formation energy", "method": {"name": "r²SCAN", "program": "our DFT code", "known_error": "On oxides and halides in our tests, it missed measured formation enthalpies by 0.07 eV per atom and volumes by 1% on average. Its competing phases and elements may have used any of our builds. Put on one zero, their energies agreed within 0.13 meV per atom in nine of ten, but about one magnetic run in fifty ended in another state."}, "notes": ["A learned potential took the relaxation's first steps, and DFT finished it. No distortion of lower symmetry was looked for, except any that an order of spins or orbitals brings, so the crystal may be unstable against one.", "The values with spin–orbit coupling rest on a further run, with no atom moved and the spins started along c. All the others leave it out. In our tests on six compounds, our DFT code and VASP differed by 0.01 eV per atom on average in the coupling's effect on the formation energy.", "The hull is built from a list of measured and predicted phases of these elements, in the same method. Most of those were relaxed by a learned potential and then loosely by DFT, which in a few left the potential's cell as it was.", "In our tests the cohesive energies of 22 transition metals missed by 0.4 eV per atom on average, and a compound carries its elements' errors in proportion.", "The formation energy is relative to bcc Rb, fcc Ir and F₂ molecules.", "Its gap is called direct or indirect in the zone of the magnetic cell, which is twice as large as the crystal's primitive cell and folds its bands.", "The magnetic orders were compared without spin–orbit coupling, which is strong on Ir, and can change which is lowest.", "r²SCAN can choose the wrong magnetic order, or give one to a crystal that really has none."], "caution": "Some of these results are doubtful; see the notes after them.", "structure": {"cell": {"a": 7.763, "c": 7.515}, "sites": [["Rb", "3a", 0, 0, 0], ["Ir", "3b", 0, 0, 0.5], ["F", "18h", 0.1149, 0.8851, 0.6448]], "relaxed_in": "r²SCAN", "before_relaxation": {"source": "a calculated one, made by putting other elements into a structure from the Materials Project or the Crystallography Open Database and relaxing it with the learned potential PET-OMat", "space_group": "R-3m", "cell": {"a": 7.968, "c": 7.926}, "sites": [["Rb", "3a", 0, 0, 0], ["Ir", "3b", 0, 0, 0.5], ["F", "18h", 0.112, 0.888, 0.6432]]}}, "values": {"formation_energy_eV_per_atom": -2.145, "energy_above_hull_meV_per_atom": 0, "cohesive_energy_eV_per_atom": 3.79, "band_gap_eV": 0.5, "gap_is_direct": true, "least_direct_gap_eV": 0.5, "density_g_per_cm3": 4.97, "volume_Å3_per_atom": 16.34, "magnetic_order": "antiferromagnetic", "kind_of_order_is_decided_in_this_method": true, "net_moment_μB_per_formula_unit": 0.0, "formation_energy_with_spin_orbit_eV_per_atom": -2.17, "band_gap_with_spin_orbit_eV": 0.46, "dimensions_of_bonding": 3, "is_polar": false, "nearest_neighbours_Å": {"Ir–F": 1.89, "Rb–F": 2.94}, "neighbours": {"Rb": "12 F (6 at 2.94 and 6 at 3.08 Å)", "Ir": "6 F at 1.89 Å [IrF₆ octahedron]", "F": "1 Ir at 1.89 Å and 2 Rb at 2.94 and 3.08 Å"}, "shortest_distances_of_other_pairs_Å": {"Rb–Ir": 3.76}, "lowest_mixture_of_other_formulas": [{"formula": "Rb2IrF6", "space_group": "P-3m1", "share_of_atoms": 0.562, "formation_energy_eV_per_atom": -2.434, "structure_is_from": "the Materials Project"}, {"formula": "IrF6", "space_group": "Pnma", "share_of_atoms": 0.438, "formation_energy_eV_per_atom": -1.634, "structure_is_from": "the Materials Project"}], "energy_above_that_mixture_meV_per_atom": -61}, "notes_on_the_results": {"notes": ["Another structure of this formula, one built by analogy with a form of LiIrF₆, in space group P-1, lies 4 meV per atom below the crystal, which counts as a tie, and its volume is about 3% smaller.", "The relaxed crystal is itself among the listed phases, one from Alexandria.", "Without a U, the gap in r²SCAN of a compound with moments on an open d shell can be several times too narrow.", "By the formula's charges, its Ir has four 5d electrons, and in an octahedron spin–orbit coupling usually leaves such an ion with no moment (J = 0). So the real crystal may well have no moments on Ir, and no order of them. In our tests K₂OsBr₆ and Ba₂YIrO₆ kept their moments even with the coupling, though both are really non-magnetic (Warzanowski et al., doi:10.1103/PhysRevB.108.125120, 2023; and Hammerath et al., arXiv:1707.06027, 2017)."]}, "run_times": {"relaxation_and_ground_state": ["Our DFT code, r²SCAN single point, 12 runs: from 6 s (8 atoms, 112 k-points, spin-polarised, light settings) to 30 s (8 atoms, 350 k-points, spin-polarised) on 4 vCPUs (Intel Xeon), summing to 3.1 min.", "Our DFT code, r²SCAN single point (16 atoms, 175 k-points, spin-polarised): 5 s on 16 vCPUs (AMD EPYC).", "Our DFT code, r²SCAN relaxation (8 atoms, 175 k-points, spin-polarised, 6 steps): 6 s on 16 vCPUs (AMD EPYC).", "Our DFT code, r²SCAN single point with band energies, 2 runs (16 atoms, 175 k-points, spin-polarised): 13 s (bands at 73 k-points) and 21 s (bands at 19 k-points) on 16 vCPUs (Intel Xeon).", "Our DFT code, r²SCAN single point with band energies (16 atoms, 50 k-points, bands at 8 k-points, spin-polarised): 22 s on 4 vCPUs (Intel Xeon).", "Our DFT code, r²SCAN+SOC single point with band energies (16 atoms, 50 k-points, bands at 8 k-points): 28 s on 16 vCPUs (Intel Xeon).", "Together these used 33 vCPU-minutes."]}}